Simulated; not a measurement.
{"formula": "BaO", "space_group": "Fm-3m", "property": "the gap's shift by zero-point motion and by warming, and its slope", "method": {"name": "the gap with temperature, starting from the crystal as relaxed in r²SCAN", "program": "VASP 6.6.1; our DFT code; the learned potential PET-OMAD; the learned potential PET-MAD", "settings": {"functional": "r2SCAN"}, "run_in": "r²SCAN", "by_quantity": ["band gap: r²SCAN's gap plus its shift to 300 K, by r²SCAN's harmonic phonons, and in part a learned potential's expansion of a structure that it relaxed and DFT didn't", "slope of the gap with temperature, zero-point shift of the gap: r²SCAN's harmonic phonons, and in part a learned potential's expansion of a structure that it relaxed and DFT didn't"], "in_general": "Second-order perturbation theory (Allen, Heine and Cardona, non-adiabatic) shifts the ground state's band edges by PBEsol's or r²SCAN's harmonic phonons, corrected for long polar waves. Thermal expansion comes from a learned potential, which relaxes the crystal itself, and its effect from the ground state's method. Anharmonicity, spin–orbit coupling and excitons are omitted. PBE's zero-point shifts mostly lie within 25% of measured ones (Miglio and others, 2020), and slopes are usually too gentle. A run that names no functional takes r²SCAN where the tool allows that for the crystal, and otherwise PBEsol. In our tests on 15 crystals, r²SCAN's zero-point shifts were 40% over measured ones at the median. PBEsol's shifts are ABINIT's or Quantum ESPRESSO 7.5's, with our own pseudopotentials. r²SCAN's are VASP's, from displaced supercells. Our scripts join the sums and work out α, the expansion, supercells' force constants and, outside ABINIT, the longest waves."}, "caution": "Some of these results are doubtful; see the notes after them.", "values": {"zero-point_shift_of_the_gap_with_r²SCAN's_phonons_in_meV": -274, "shift_of_the_gap_at_300_K_from_the_static_crystal's_with_r²SCAN's_phonons_in_meV": -225, "change_of_the_gap_with_temperature_near_300_K_with_r²SCAN's_phonons_in_meV/K": 0.04, "change_of_the_gap_with_temperature_near_300_K_at_a_fixed_lattice_with_r²SCAN's_phonons_in_meV/K": -0.129, "zero-point_shift_of_the_gap_at_a_fixed_lattice_with_r²SCAN's_phonons_in_meV": -292, "shift_of_the_gap_at_300_K_at_a_fixed_lattice_with_r²SCAN's_phonons_in_meV": -284, "band_gap_at_300_K_with_r²SCAN's_phonons_in_eV": 2.15, "Fröhlich_coupling_α_of_the_more_strongly_coupled_carrier_with_r²SCAN's_phonons": 4.7}, "structure": {"cell": {"a": 5.544}, "sites": [["Ba", "4a", 0, 0, 0], ["O", "4b", 0.5, 0.5, 0.5]], "relaxed_in": "r²SCAN", "starting_structure": "a measured one from the Crystallography Open Database"}, "notes_on_the_results": {"notes": ["The gap with temperature, by the non-adiabatic theory of Allen, Heine and Cardona in VASP, with r²SCAN's electrons and harmonic phonons in the ground state's own cell. Between the ground state's band edges this calculation has a gap of 2.38 eV.", "At a fixed lattice, zero-point motion moves the valence edge (at X) by +189 meV and the conduction edge (at X) by −103, and so the gap by −292. At 300 K these are +224, −60 and −284 meV.", "For comparison, the long-range field of polar phonons alone would bind a hole by 236 meV (α = 4.7, with ⟨√m⟩² = 1.4 electron masses), and an electron by 145 meV (α = 2.9, with ⟨√m⟩² = 0.54 electron masses). That is Fröhlich's αħω, with ε∞ = 3.9, ε₀ = 52.1 and a mean polar phonon of 50 meV. The Born charges and ε∞ are by perturbation theory in our DFT code, with r²SCAN.", "The phonons' mean energy is 20 meV. The atoms' root mean square displacements along one axis at 0 and 300 K are, in pm: O 7.2 and 11.8; Ba 3.9 and 9.9.", "The thermal expansion is by the quasi-harmonic approximation to first order, in the learned potential PET-OMAD, on a structure that the potential relaxed and DFT didn't. Put on the ground state's own cell, it changes the volume by +0.56% at 0 K and +1.88% at 300 K. In r²SCAN that moves the gap by +18 and +59 meV, with a slope of +0.170 meV/K near 300 K. A second learned potential, PET-MAD, gives its own expansion, likewise of a structure that it relaxed, by which the gap in r²SCAN moves by +14 and +41 meV, with a slope of +0.119 meV/K. Such potentials' expansions are typically 10 to 20% off measurement.", "In all, the gap lies −274 meV from the static crystal's at 0 K, and −225 meV at 300 K. Near 300 K it changes by +0.040 meV/K: −0.129 by vibrations and +0.170 by expansion. With r²SCAN's static gap of 2.38 eV, that leaves 2.15 eV at 300 K.", "The phonons were calculated in one supercell, of 54 atoms and with one wave vector for its electrons, and interpolated to a mesh of 32×32×32, with a correction for longer polar waves. Halving that mesh moves the shifts at 0 and 300 K by 8 and 20 meV, and the slope by 0.09 meV/K, so they are rough. The sum's broadening, of 20 meV, makes the polar phonons' part of the slope a tenth or two too steep."], "on_the_method": {"caveats": ["The phonons were calculated in one supercell, of 54 atoms and with one wave vector for its electrons, and interpolated to a mesh of 32×32×32, with a correction for longer polar waves. Halving that mesh moves the shifts at 0 and 300 K by 8 and 20 meV, and the slope by 0.09 meV/K, so they are rough.", "A second learned potential, PET-MAD, gives its own expansion, likewise of a structure that it relaxed, by which the gap in r²SCAN moves by +14 and +41 meV, with a slope of +0.119 meV/K. Such potentials' expansions are typically 10 to 20% off measurement."]}}, "run_times": {"this_calculation": ["Our DFT code, r²SCAN single point, 8 runs (2 atoms): from 1 s (7×7×7 k-mesh) to 10 s (1,024 k-points) on 4 vCPUs (Intel Xeon), summing to 17 s.", "Our DFT code, r²SCAN DFPT permittivity and Born charges with their ground state (2 atoms, 7×7×7 k-mesh): 3 s on 4 vCPUs (Intel Xeon).", "The learned potential PET-OMAD, relaxation, and quasi-harmonic phonons in supercells (2-atom unit cell): 28 s on 4 vCPUs (AMD EPYC).", "Our DFT code, r²SCAN single point with band energies, 7 runs (2 atoms, 6×6×6 k-mesh, bands at 32 k-points): 1 s each on 4 vCPUs (Intel Xeon), summing to 7 s.", "The learned potential PET-MAD, relaxation, and quasi-harmonic phonons in supercells (2-atom unit cell): 31 s on 4 vCPUs (AMD EPYC)."]}}